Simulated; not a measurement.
{"formula": "MgCo2Al", "space_group": "P4/mmm", "property": "relaxed structure and formation energy", "method": {"name": "r²SCAN", "program": "dft", "known_error": "On magnetic metals in our tests, it missed measured formation enthalpies by 0.08 eV per atom and volumes by 2% on average. Its competing phases and elements may have used any of our builds. Put on one zero, their energies agreed within 0.13 meV per atom in nine of ten, but about one magnetic run in fifty ended in another state."}, "notes": ["A learned potential took the relaxation's first steps, and DFT finished it. No distortion of lower symmetry was looked for, except any that an order of spins or orbitals brings, so the crystal may be unstable against one.", "The hull is built from a list of measured and predicted phases of these elements, in the same method. Most of those were relaxed by a learned potential and then loosely by DFT, which in a few left the potential's cell as it was.", "In our tests the cohesive energies of 22 transition metals missed by 0.4 eV per atom on average, and a compound carries its elements' errors in proportion.", "The states at the Fermi level are averaged over about 0.1 eV.", "The formation energy is relative to hcp Mg, ferromagnetic fcc Co (lower in r²SCAN than its usual form) and fcc Al.", "r²SCAN puts the magnetic metals Cr, Fe and Co too low in energy beside many of their compounds, so one that has been made can seem unstable, most of all where that element is among its competing phases. In our tests, the formation energies of CoSb, Co₂P, Zr₂Co, HfCo₂, FeGe, FeSi and Cr₃Si lay about 0.1 to 0.2 eV per atom above measured ones, but those of Pt's alloys with Cr or Fe (CrPt₃, FePt, FePt₃ and Fe₃Pt) lay about as far below.", "r²SCAN can give a metal moments that are too large, or that the real one lacks, and can choose the wrong order."], "structure": {"cell": {"a": 2.901, "c": 6.17}, "sites": [["Mg", "1a", 0, 0, 0], ["Co", "2h", 0.5, 0.5, 0.2737], ["Al", "1b", 0, 0, 0.5]], "relaxed_in": "r²SCAN", "before_relaxation": {"source": "a guess, made by putting other elements into a known structure and scaling its cell", "space_group": "P4/mmm", "cell": {"a": 2.907, "c": 5.917}, "sites": [["Mg", "1a", 0, 0, 0], ["Co", "2h", 0.5, 0.5, 0.2663], ["Al", "1b", 0, 0, 0.5]]}}, "values": {"formation_energy_eV_per_atom": -0.1, "energy_above_hull_meV_per_atom": 168, "cohesive_energy_eV_per_atom": 3.79, "band_gap_eV": 0.0, "states_at_fermi_level_per_eV_per_atom": 0.45, "unenhanced_sommerfeld_coefficient_mJ_per_K2_per_mol_of_atoms": 1.07, "density_g_per_cm3": 5.41, "volume_Å3_per_atom": 12.98, "magnetic_order": "antiferromagnetic", "kind_of_order_is_decided_in_this_method": true, "net_moment_μB_per_formula_unit": 0.0, "dimensions_of_bonding": 3, "is_polar": false, "nearest_neighbours_Å": {"Co–Al": 2.48, "Mg–Co": 2.66}, "neighbours": {"Mg": "8 Co at 2.66 Å and 4 Mg at 2.90 Å", "Co": "4 Al at 2.48 Å, 4 Mg at 2.66 Å and 5 Co (1 at 2.79 and 4 at 2.90 Å)", "Al": "8 Co at 2.48 Å and 4 Al at 2.90 Å"}, "shortest_distances_of_other_pairs_Å": {"Mg–Al": 3.08}, "lowest_mixture_of_other_formulas": [{"formula": "CoAl", "space_group": "Pm-3m", "share_of_atoms": 0.5, "formation_energy_eV_per_atom": -0.537, "structure_is_from": "the Materials Project"}, {"formula": "Co", "share_of_atoms": 0.25}, {"formula": "Mg", "share_of_atoms": 0.25}], "energy_above_that_mixture_meV_per_atom": 168}, "notes_on_the_results": {"notes": ["Another structure of this formula, one built by analogy with a form of MgRh₂Al, in space group Fm-3m, lies 10 meV per atom above the crystal."]}, "run_times": {"relaxation_and_ground_state": ["The learned potential PET-OMat, first guess at the structure, which DFT may not use (4 atoms): 8 s on 4 vCPUs (Intel Xeon).", "r²SCAN single point, 26 runs: from 6 s (4 atoms, 1,024 k-points, light settings) to 20 s (8 atoms, 500 k-points, spin-polarised, light settings) on 4 vCPUs (AMD EPYC), summing to 4.8 min.", "r²SCAN single point, 2 runs (8 atoms, 2,048 k-points, spin-polarised): 12 to 28 s each on 16 vCPUs.", "r²SCAN relaxation, 4 runs (4 atoms, spin-polarised): from 11 s (810 k-points, 6 steps) to 20 s (726 k-points, 7 steps) on 4 vCPUs (AMD EPYC), summing to 66 s.", "r²SCAN relaxation, 5 runs: from 8 s (8 atoms, 392 k-points, spin-polarised, 4 steps) to 11 s (8 atoms, 392 k-points, spin-polarised, 7 steps) on 16 vCPUs (AMD EPYC), summing to 50 s.", "r²SCAN single point with band energies (8 atoms, 810 k-points, bands at 205 k-points, spin-polarised): 10 s on 16 vCPUs (AMD EPYC).", "Together these used 51 vCPU-minutes."]}}